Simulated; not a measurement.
{"formula": "GeNTe", "space_group": "C2/m", "property": "surface energy and band edges", "of": {"face": "(1 1 -1)", "termination": "Te, with Ge at 0.78 Å beneath it as cut"}, "method": {"name": "r²SCAN+rVV10 on a slab, with HSE06 for the band edges that are marked so", "program": "dft", "known_error": "In our tests on ten faces, ionisation energies were on average 0.4 eV off in HSE06 and 0.8 in r²SCAN, and up to 1.1 and 1.7 too low (MgO), and seven faces' affinities 0.3 and 0.4 eV off on average, and up to 0.9 and 1.2; the surface energy is untested."}, "notes": ["Layers, chains or molecules can stay where the learned potential left them, with forces under the limit, so the outer atoms' moves are unsure.", "The cut breaks 9.9 Ge–Te (3.00 Å) bonds per nm², for the two new faces together.", "The slab is bare and stoichiometric. A learned potential (PET-OMat) chose its cut and starting positions, from which r²SCAN+rVV10 relaxed it, with its middle held. A reconstruction may have been missed.", "The values leave out spin–orbit coupling."], "caution": "Some of these results are doubtful; see the notes after them.", "values": {"surface_energy_J_per_m2": 0.25, "ionisation_energy_eV": 4.47, "electron_affinity_eV": 4.03, "ionisation_energy_hse06_eV": 4.57, "electron_affinity_hse06_eV": 3.81, "gap_at_face_eV": 0.44, "tensile_surface_stress_averaged_over_directions_N_per_m": 0.2, "outer_atoms_move_out_from_slab_middle_A": {"Te": 0.02}}, "structure": {"cell": {"a": 5.959, "b": 5.957, "c": 9.375, "beta": 102.46}, "sites": [["Ge", "4i", 0.2071, 0, 0.3731], ["N", "4i", 0.0927, 0, 0.0229], ["Te", "4i", 0.3069, 0, 0.6674]], "relaxed_in": "r²SCAN+rVV10", "starting_structure": "a calculated one from the Alexandria database", "slab": {"atoms": 36, "thickness_A": 24.2, "surface_cell": {"a": 4.21, "b": 9.67, "gamma": 81.5}}}, "ground_state": {"method": "r²SCAN+rVV10", "program": "dft", "energy_above_hull_meV_per_atom": 170, "magnetic_order": "none"}, "notes_on_the_results": {"notes": ["Relaxed in a learned potential, the crystal itself gains a little by distorting, which may have lowered this surface energy by up to 0.02 J/m².", "The remaining notes are on the crystal's structure and ground state.", "In r²SCAN+rVV10, a gap as narrow as this crystal's is often half the real one, or less."]}, "run_times": {"this_property": ["The learned potential PET-OMat, first guess at the structure, which DFT may not use (6 atoms): 8 s on 4 vCPUs (AMD EPYC).", "The learned potential PET-OMat, screening and relaxations of candidate slabs, 3 runs (at most 128 atoms): from 70 s (1 face) to 6.1 min (14 faces) on 16 vCPUs (AMD EPYC), summing to 10 min.", "r²SCAN+rVV10 single point, 14 runs: from 6 s (6 atoms, 240 k-points) to 85 s (54 atoms, 15 k-points, cell with vacuum) on 16 vCPUs, summing to 7.6 min.", "r²SCAN+rVV10 single point, 4 runs: from 7 s (6 atoms, 196 k-points) to 19 s (12 atoms, 49 k-points, cell with vacuum) on 4 vCPUs (AMD EPYC), summing to 47 s.", "r²SCAN+rVV10 relaxation in a fixed cell, 8 runs (cell with vacuum): from 22 s (12 atoms, 36 k-points, 9 steps) to 3.0 min (54 atoms, 8 k-points, 18 steps) on 16 vCPUs, summing to 11 min.", "r²SCAN+rVV10 single point with band energies, 4 runs (cell with vacuum): from 49 s (18 atoms, 49 k-points, bands at 34 k-points) to 2.2 min (54 atoms, 15 k-points, bands at 22 k-points) on 16 vCPUs, summing to 5.7 min.", "r²SCAN+rVV10 single point with band energies, 2 runs (6 atoms, bands at 1 k-point): 6 s (147 k-points) and 7 s (128 k-points) on 4 vCPUs (AMD EPYC).", "HSE06 single point with band energies (6 atoms, 128 k-points, bands at 6 k-points): 18 s on 16 vCPUs (AMD EPYC).", "HSE06 single point, 4 runs (cell with vacuum): from 16 s (12 atoms, 16 k-points) to 3.5 min (36 atoms, 6 k-points) on 16 vCPUs, summing to 6.6 min.", "Together these used 11 vCPU-hours.", "These runs were for 4 cuts of its faces together."]}}